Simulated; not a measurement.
{"formula": "Cs2Rb3TlBr6", "space_group": "C2/m", "property": "Bader charges", "method": {"name": "r²SCAN+rVV10, with Bader's analysis of the density", "program": "our DFT code", "known_error": "In our tests on over 100 crystals, our DFT code's and VASP's mean charges of an element differed by 0.01 e in the median, and by about 0.3 e at most, in perchlorates, where our DFT code's match a calculation with all the electrons."}, "notes": ["A Bader charge is not an oxidation state: in a salt it's usually smaller, and in an alloy it also counts how the atoms share the space.", "Our own script averages the atoms' charges, and gives any maximum of the density on a bond between two like atoms of a non-metal or metalloid to those atoms.", "The values leave out spin–orbit coupling.", "The remaining notes are on the crystal's structure and ground state.", "Without spin–orbit coupling, the gap in r²SCAN+rVV10 of a halide of Tl or Pb is typically about 10% too narrow.", "With spin–orbit coupling a gap in r²SCAN+rVV10 is usually too narrow, so it needn't be nearer the real one than the gap without."], "values": {"mean_charges_e": {"Cs": 0.83, "Rb": 0.84, "Tl": 0.69, "Br": -0.81}, "mean_basin_volumes_Å3": {"Cs": 39.8, "Rb": 29.8, "Tl": 35.9, "Br": 47.2}}, "structure": {"cell": {"a": 21.387, "b": 4.888, "c": 9.837, "beta": 103.69}, "sites": [["Cs", "4i", 0.3352, 0, 0.1695], ["Rb", "2a", 0, 0, 0], ["Rb", "4i", 0.3322, 0, 0.6638], ["Tl", "2c", 0, 0, 0.5], ["Br", "4i", 0.1632, 0, 0.0936], ["Br", "4i", 0.1634, 0, 0.5704], ["Br", "4i", 0.4953, 0, 0.7405]], "relaxed_in": "r²SCAN+rVV10", "starting_structure": "a calculated one from the Alexandria database"}, "ground_state": {"method": "r²SCAN+rVV10", "program": "our DFT code", "energy_above_hull_meV_per_atom": 30, "magnetic_order": "none"}, "notes_on_the_results": {"notes": ["The basins leave out 2% of the cell, where the density is under 0.001 electrons per bohr³."]}, "run_times": {"this_property": ["Our DFT code, r²SCAN+rVV10 single point with Bader charges (12 atoms, 96 k-points): 8 s on 16 vCPUs (AMD EPYC)."]}}